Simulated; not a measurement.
{"formula": "Na2MnCrTe4", "space_group": "P2/m", "property": "electric field gradients and quadrupole couplings", "method": {"name": "r²SCAN+rVV10", "program": "dft", "known_error": "In our tests on 74 crystals, none a known magnet or with a U, 83 quadrupole couplings lay typically 10% from the measured ones, but small ones can be far off, and in four salts with nearly degenerate d orbitals Fe's Mössbauer splittings were mostly 1.6 to 3 times too large."}, "notes": ["The gradients are for atoms at rest. Vzz is the tensor's principal value of largest size. A coupling is the size of eQVzz/h, for the isotope's tabulated quadrupole moment Q (Stone, IAEA, INDC(NDS)-0833, 2021). A site's number counts its element's sites in the structure's order.", "Spin–orbit coupling is left out, which can move the gradients at and beside Te. In our tests it moved some heavy elements' by next to nothing, and Bi's in Bi₂Se₃ by over half.", "The gradients are those of the magnetic state, whose order, uneven filling of the orbitals or slight distortion can give a site a gradient or an asymmetry that the structure's symmetry forbids. Where it makes a site's atoms differ, the largest is given. An NQR line leaves out the hyperfine field of that order, which would split it.", "The remaining notes are on the crystal's structure and ground state.", "r²SCAN+rVV10 can give a metal moments that are too large, or that the real one lacks, and can choose the wrong order."], "caution": "Some of these results are doubtful; see the notes after them.", "structure": {"cell": {"a": 7.045, "b": 4.054, "c": 7.715, "beta": 107.53}, "sites": [["Na", "1a", 0, 0, 0], ["Na", "1e", 0.5, 0.5, 0], ["Mn", "1f", 0, 0.5, 0.5], ["Cr", "1g", 0.5, 0, 0.5], ["Te", "2m", 0.2416, 0, 0.7077], ["Te", "2n", 0.2703, 0.5, 0.2959]], "relaxed_in": "r²SCAN+rVV10", "starting_structure": "a calculated one from the Alexandria database"}, "values": {"sites": {"Na1": {"Vzz_1e21_V_per_m2": -0.18, "asymmetry": 0.4, "Vzz_axis": "at 47° to its shortest bond (to Te)", "isotope": "23Na", "quadrupole_coupling_size_MHz": 0.451, "highest_NQR_line_MHz": 0.231}, "Na2": {"Vzz_1e21_V_per_m2": -0.31, "asymmetry": 0.54, "Vzz_axis": "at 47° to its shortest bond (to Te)", "isotope": "23Na", "quadrupole_coupling_size_MHz": 0.779, "highest_NQR_line_MHz": 0.408}, "Mn": {"Vzz_1e21_V_per_m2": 0.51, "asymmetry": 0.17, "isotope": "55Mn", "quadrupole_coupling_size_MHz": 4.03, "highest_NQR_line_MHz": 1.2}, "Cr": {"Vzz_1e21_V_per_m2": 0.67, "asymmetry": 0.28, "isotope": "53Cr", "quadrupole_coupling_size_MHz": 2.43, "highest_NQR_line_MHz": 1.23}, "Te1": {"Vzz_1e21_V_per_m2": -6.15, "asymmetry": 0.81}, "Te2": {"Vzz_1e21_V_per_m2": -3.95, "asymmetry": 0.45}}}, "ground_state": {"method": "r²SCAN+rVV10", "program": "dft", "energy_above_hull_meV_per_atom": 22, "magnetic_order": "ferromagnetic"}, "notes_on_the_results": {"notes": ["At Mn, Cr, Te1 and Te2, a coarser mesh of k-points may change the gradient by up to a quarter, or by 0.04 × 10²¹ V/m² where it is small.", "Where the asymmetry is near 1, Vzz's sign and axis say little."]}, "run_times": {"this_property": ["r²SCAN+rVV10 single point with electric field gradients, 2 runs (8 atoms, spin-polarised): 40 s (896 k-points) and 3.0 min (1,800 k-points) on 16 vCPUs."]}}